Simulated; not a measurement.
{"formula": "V5Si3", "space_group": "I4/mcm", "property": "relaxed structure and ground state", "method": {"name": "vdW-DF2", "program": "VASP 6.6.1", "in_general": "The crystal is relaxed with density functional theory in VASP, a plane-wave PAW code, using vdW-DF2, a nonlocal van der Waals functional, with spin. DFT starts from a learned potential's guess (PET-MAD or PET-OMat) where that lies near the starting structure, and from the starting structure too where the guess goes far. A few collinear magnetic orders are tried wherever a moment survives, and the relaxation keeps the starting symmetry unless such an order lowers it. All this is at 0 K, for perfectly ordered crystals, without zero-point energy, spin–orbit coupling or a Hubbard U. VASP gives the energies, forces and stresses, and our own optimiser moves the atoms and the cell, with the stress corrected for the finite cutoff."}, "values": {"volume_Å3_per_atom": 13.64, "density_g_per_cm3": 5.16, "formation_energy_eV_per_atom": -0.327, "band_gap_eV": 0.0, "magnetic_order": "none"}, "structure": {"cell": {"a": 9.531, "c": 4.807}, "sites": [["V", "4b", 0, 0.5, 0.25], ["V", "16k", 0.0749, 0.225, 0], ["Si", "4a", 0, 0, 0.25], ["Si", "8h", 0.1653, 0.6653, 0]], "relaxed_in": "vdW-DF2", "starting_structure": "a measured one from the Crystallography Open Database", "before_relaxation": {"space_group": "I4/mcm", "cell": {"a": 9.429, "c": 4.756}, "sites": [["V", "4b", 0, 0.5, 0.25], ["V", "16k", 0.074, 0.223, 0], ["Si", "4a", 0, 0, 0.25], ["Si", "8h", 0.17, 0.67, 0]]}}, "measured": ["Measured at an unlisted temperature: a = 9.429 Å and c = 4.756 Å (Acta Chemica Scandinavica 9, 1107, 1955; COD 1539602). The relaxed volume is 3.3% larger. In the measured cell, the relaxed fractional coordinates put every atom within 0.07 Å of its measured place."], "notes_on_the_results": {"notes": ["Relaxed V₅Si₃: space group I4/mcm, 16 atoms in the primitive cell, 13.64 Å³ per atom, 5.16 g/cm³", "Neighbours: V1 has 10 V (2 at 2.40 and 8 at 2.97 Å) and 4 Si at 2.53 Å. V2 has 6 Si at 2.52 to 2.76 Å and 9 V at 2.70 to 3.20 Å. Si1 has 2 Si at 2.40 Å and 8 V at 2.56 Å. Si2 has 10 V at 2.52 to 2.76 Å.", "Formation energy: −0.327 eV per atom, from bcc V (space group Im-3m) and Si (space group Fd-3m).", "Magnetism: no moments. No lower state came from starting with parallel or opposed spins.", "Band gap (vdW-DF2): none, so it is a metal. The density of states at the Fermi level, averaged over about 0.1 eV, is 0.70 per eV per atom."]}, "run_times": {"this_calculation": ["VASP, vdW-DF2 single point, 16 runs: from 57 s (16 atoms, 160 k-points, light settings) to 7.8 min (32 atoms, 80 k-points, spin-polarised, light settings) on 32 vCPUs, summing to 53 min.", "The learned potential PET-OMat, finite-difference Hessian to precondition DFT's relaxation (16 atoms): 9 s on 4 vCPUs (AMD EPYC).", "VASP, vdW-DF2 relaxation (16 atoms, 81 k-points, 4 steps): 3.8 min on 32 vCPUs (AMD EPYC).", "VASP, vdW-DF2 single point with band energies (16 atoms, 192 k-points, bands at 82 k-points): 4.9 min on 32 vCPUs (AMD EPYC).", "Together these used 33 vCPU-hours."]}}